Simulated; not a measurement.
{"formula": "LuSe2Br2", "space_group": "P-1", "property": "effective masses", "method": {"name": "r²SCAN+rVV10 without spin–orbit coupling or phonons, as the bare bands' conductivity masses, averaged over each edge's carriers at 300 K", "program": "The DFT code and BoltzTraP2 26.3.1"}, "notes": ["A carrier's mass is the harmonic mean over directions.", "The distance to the next band is the least at one k-point, among the states within 0.1 eV of the edge.", "Coordinates of k are in the reciprocal axes of the conventional cell.", "The remaining notes are on the crystal's structure and ground state.", "The gap in r²SCAN+rVV10 is typically 20 to 30% too narrow, by our tests."], "caution": "Some of these results are doubtful; see the notes after them.", "values": {"electron_mass_mₑ": 4.8, "electron_masses_by_direction_mₑ": {"at 11° from c": 3.0, "at 6° from a": 4.0, "at 12° from the normal to the ac plane": 20}, "electron_mass_within_layers_mₑ": 5.8, "electron_density_of_states_mass_mₑ": 6.8, "effective_density_of_conduction_states_at_300_K_per_cm3": 4.5e+20, "conduction_bottom_at": "near k = (−0.17, 0.44, 0.03)", "distance_to_the_next_conduction_band_eV": 1.18, "hole_mass_mₑ": 4.5, "hole_masses_by_direction_mₑ": {"at 12° from c": 2.3, "at 16° from a": 5.0, "at 4° from the normal to the ac plane": 36}, "hole_mass_within_layers_mₑ": 5.5, "hole_density_of_states_mass_mₑ": 7.0, "effective_density_of_valence_states_at_300_K_per_cm3": 4.7e+20, "valence_top_at": "zone-boundary point k = (0.5, 0, −0.5)", "distance_to_the_next_valence_band_eV": 0.41}, "structure": {"cell": {"a": 7.06, "b": 7.626, "c": 7.86, "alpha": 121.56, "beta": 87.1, "gamma": 117.17}, "sites": [["Lu", "2i", 0.1626, 0.3261, 0.4969], ["Se", "2i", 0.069, 0.1919, 0.794], ["Se", "2i", 0.2382, 0.9511, 0.4269], ["Br", "2i", 0.1519, 0.7315, 0.7649], ["Br", "2i", 0.4105, 0.3871, 0.2347]], "relaxed_in": "r²SCAN+rVV10", "starting_structure": "a calculated one from the Alexandria database"}, "ground_state": {"method": "r²SCAN+rVV10", "program": "dft", "energy_above_hull_meV_per_atom": 75, "magnetic_order": "none"}, "notes_on_the_results": {"on_the_method": {"known_error": "We have no test on bands as narrow as its electrons' and holes', whose masses depend strongly on the functional, and whose real carriers often hop as small polarons."}}, "run_times": {"this_property": ["r²SCAN+rVV10 single point with band energies, 4 runs (10 atoms, 36 k-points): from 11 s (bands at 106 k-points) to 32 s (bands at 320 k-points) on 16 vCPUs (Intel Xeon), summing to 96 s.", "r²SCAN+rVV10 single point with band energies (10 atoms, 36 k-points, bands at 1 k-point): 17 s on 4 vCPUs (Intel Xeon).", "BoltzTraP2, band interpolation and Boltzmann transport (10 atoms, 2 bands, 352 irreducible k-points): 3 s on 4 vCPUs (AMD EPYC).", "Together these used 27 vCPU-minutes."]}}